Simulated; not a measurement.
{"formula": "Na3WF8", "space_group": "C2/c", "property": "a calculation that gave no result", "of": {"calculation": "magnetocrystalline anisotropy", "settings": {"functional": "r2SCAN", "self-consistent": false}}, "method": {"name": "magnetocrystalline anisotropy, for the crystal as relaxed in r²SCAN+U (U = 3 eV on W)", "program": "dft"}, "notes": ["The remaining notes are on the crystal's structure and ground state.", "The gap in r²SCAN+U may be too narrow, but a U on Mo or W can also open a gap in a crystal that is really a metal.", "The magnetic orders were compared without spin–orbit coupling, which is strong on W, and can change which is lowest.", "r²SCAN+U can choose the wrong magnetic order, or give one to a crystal that really has none.", "A U can give moments to a compound with one d electron that really has none, as it does the metal SrVO₃, and VO₂, whose ions really pair."], "caution": "The crystal's structure or ground state is in some doubt; see the notes after the results.", "structure": {"cell": {"a": 11.446, "b": 5.3, "c": 11.13, "beta": 120.48}, "sites": [["Na", "4c", 0.25, 0.25, 0], ["Na", "8f", 0.1341, 0.243, 0.6004], ["W", "4e", 0, 0.3166, 0.25], ["F", "8f", 0.0591, 0.4696, 0.9202], ["F", "8f", 0.0641, 0.1323, 0.1397], ["F", "8f", 0.1568, 0.112, 0.3905], ["F", "8f", 0.1662, 0.4889, 0.7846]], "relaxed_in": "r²SCAN+U (U = 3 eV on W)", "starting_structure": "a guess, made by putting other elements into another crystal's structure, and relaxing or resizing it with learned potentials"}, "ground_state": {"method": "r²SCAN+U", "program": "dft", "energy_above_hull_meV_per_atom": 0, "magnetic_order": "ferromagnetic", "kind_of_order_is_decided_in_this_method": false}, "notes_on_the_results": {"notes": ["The anisotropy is not settled, since second variation couldn't be solved, and self-consistent runs alone aren't made for an order of so low a symmetry. The finest k-mesh has 50 points, with a smearing of 0.05 eV.", "The remaining notes are on the crystal's structure and ground state.", "The magnetic order is undecided, since the lowest states are too close to rank with confidence.", "The gap depends on the order: in r²SCAN+U and on the same k-points, another state, with opposed spins and no net moment, has a gap that is 0.09 eV wider."]}, "run_times": {"this_calculation": ["r²SCAN single point with force-theorem magnetic anisotropy, stopped by an error (24 atoms, 50 k-points, spin-polarised): 19 s on 16 vCPUs (AMD EPYC).", "r²SCAN single point (24 atoms, 50 k-points, spin-polarised): 8 s on 16 vCPUs (AMD EPYC).", "pymatgen, Ewald sums of magnetic dipoles: 1 s on 4 vCPUs (Intel Xeon).", "Together these used 7.3 vCPU-minutes."]}}